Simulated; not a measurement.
{"formula": "SrCo2C2", "space_group": "I4/mmm", "property": "Bader charges", "method": {"name": "r²SCAN, with Bader's analysis of the density", "program": "our DFT code", "known_error": "In our tests on over 100 crystals, our DFT code's and VASP's mean charges of an element differed by 0.01 e in the median, and by about 0.3 e at most, in perchlorates, where our DFT code's match a calculation with all the electrons."}, "notes": ["A Bader charge is not an oxidation state: in a salt it's usually smaller, and in an alloy it also counts how the atoms share the space.", "Our own script averages the atoms' charges, and gives any maximum of the density on a bond between two like atoms of a non-metal or metalloid to those atoms.", "Electrons between the atoms, as in an electride, count as an atom's unless the density has a maximum there.", "The remaining notes are on the crystal's structure and ground state.", "r²SCAN puts the magnetic metals Cr, Fe and Co too low in energy beside many of their compounds, so one that has been made can seem unstable, most of all where that element is among its competing phases."], "values": {"mean_charges_e": {"Sr": 1.41, "Co": 0.47, "C": -1.17}, "mean_basin_volumes_Å3": {"Sr": 16.8, "Co": 9.6, "C": 12.6}}, "structure": {"cell": {"a": 3.359, "c": 10.856}, "sites": [["Sr", "2a", 0, 0, 0], ["Co", "4d", 0, 0.5, 0.25], ["C", "4e", 0, 0, 0.3365]], "relaxed_in": "r²SCAN", "starting_structure": "a calculated one, made by putting other elements into a structure from the Materials Project or the Crystallography Open Database and relaxing it with the learned potential PET-OMat"}, "ground_state": {"method": "r²SCAN", "program": "our DFT code", "energy_above_hull_meV_per_atom": 79, "magnetic_order": "none"}, "run_times": {"this_property": ["Our DFT code, r²SCAN single point with Bader charges (5 atoms, 1,728 k-points): 11 s on 4 vCPUs (AMD EPYC)."]}}